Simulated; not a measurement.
{"formula": "Y2ScCu6", "space_group": "P6/mmm", "property": "plasma frequency and Fermi velocity", "method": {"name": "r²SCAN", "program": "The DFT code and BoltzTraP2 26.3.1", "known_error": "In our tests on 28 metals, its plasma frequencies missed the measured ones by 13% in the median and were mostly too high, most of all in the magnets Fe and FeSn, at 1.7 and 2.6 times the measured."}, "notes": ["BoltzTraP2 interpolated the bands from 740 irreducible k-points. The sums over the Fermi surface are at 300 K, without spin–orbit coupling. The plasma frequency is Drude's, unscreened. All electrons are taken to have one mean free path λ, which isn't calculated. Correlations that make electrons heavier are left out."], "values": {"plasma_frequency_eV": 5.37, "rms_fermi_velocity_1e5_m_per_s": 5.73, "resistivity_times_mean_free_path_1e-16_ohm_m2": 10.9, "lowest_plasma_frequency_eV": 4.41, "highest_plasma_frequency_eV": 5.79, "resistivity_times_mean_free_path_along_best_axis_1e-16_ohm_m2": 9.89, "resistivity_times_mean_free_path_along_worst_axis_1e-16_ohm_m2": 13.6}, "structure": {"cell": {"a": 7.253, "c": 3.419}, "sites": [["Y", "2c", "1/3", "2/3", 0], ["Sc", "1a", 0, 0, 0], ["Cu", "6k", 0.3292, 0, 0.5]], "relaxed_in": "r²SCAN", "starting_structure": "a calculated one from the Alexandria database"}, "ground_state": {"method": "r²SCAN", "program": "dft", "energy_above_hull_meV_per_atom": 46, "magnetic_order": "none"}, "notes_on_the_results": {"notes": ["The plasma frequency is 5.79 eV in the ab plane and 4.41 along c, with a root mean square of 5.37. On their own k-mesh, these sums have 0.58 states per eV and atom at the Fermi level.", "The resistivity times λ is 9.89 × 10⁻¹⁶ Ω m² in the ab plane and 13.6 along c, with a harmonic mean of 10.9."]}, "run_times": {"this_property": ["r²SCAN single point with band energies, 2 runs (9 atoms, 432 k-points): 15 s (bands at 64 k-points) and 28 s (bands at 120 k-points) on 4 vCPUs (AMD EPYC).", "r²SCAN single point with band energies, 5 runs (9 atoms, 432 k-points): from 10 s (bands at 320 k-points) to 14 s (bands at 740 k-points) on 16 vCPUs (AMD EPYC), summing to 60 s.", "BoltzTraP2, band interpolation and Boltzmann transport, 4 runs (9 atoms, 7 bands): from 7 s (64 irreducible k-points) to 12 s (740 irreducible k-points) on 4 vCPUs (AMD EPYC), summing to 36 s.", "Together these used 21 vCPU-minutes."]}}